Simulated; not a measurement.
{"formula": "C6H4Cu2N4S2", "space_group": "P2_1/c", "property": "electronic permittivity and Born charges", "method": {"name": "HSE06 perturbation theory, with the ions held, on the structure from r²SCAN+rVV10", "program": "dft", "known_error": "In our tests of HSE06 on 19 crystals without moments, the electronic permittivity was typically 2% from the measured one, and at worst 35% too low, but no tested crystal was molecular or hydrogen-bonded."}, "notes": ["The indices and the reflectance, at normal incidence, hold well below the gap and above the vibrations, and the polarisability is by Clausius and Mossotti's relation. A single permittivity is a mean over directions, and the single index and the reflectance follow from the mean electronic permittivity. The principal indices are listed lowest first, and the birefringence is their spread.", "Tensors have x along a and y in the plane of a and b, and a Born tensor is that of the atom at its site's listed position, with a row for each direction of the field. An element's sites are numbered in the structure's order.", "The structure's stability wasn't tested in HSE06.", "The remaining notes are on the crystal's structure and ground state.", "r²SCAN+rVV10 puts Cu's and Ag's filled d levels too high, so such a compound's gap is typically 0.6 to 1.1 eV too narrow, and can close."], "caution": "Some of these results are doubtful; see the notes after them.", "structure": {"cell": {"a": 5.729, "b": 13.639, "c": 6.394, "beta": 113.13}, "sites": [["Cu", "4e", 0.1814, 0.1785, 0.1295], ["C", "4e", 0.2498, 0.5034, 0.8814], ["C", "4e", 0.3729, 0.5753, 0.0383], ["C", "4e", 0.3979, 0.6705, 0.5586], ["N", "4e", 0.1757, 0.6681, 0.4734], ["N", "4e", 0.3751, 0.0725, 0.3419], ["H", "4e", 0.0464, 0.5064, 0.7845], ["H", "4e", 0.2692, 0.6365, 0.0685], ["S", "4e", 0.29, 0.1734, 0.8188]], "relaxed_in": "r²SCAN+rVV10", "starting_structure": "a measured one from the Crystallography Open Database"}, "values": {"electronic_permittivity": 3.57, "refractive_index": 1.89, "principal_refractive_indices": [1.724, 1.794, 2.124], "birefringence": 0.4, "reflectance_below_the_gap": 0.095, "electronic_polarisability_Å3_per_formula_unit": 25.3, "electronic_permittivity_tensor": [[4.27, 0, 0.56], [0, 3.22, 0], [0.56, 0, 3.22]], "born_charges_e": [{"site": "Cu", "mean": 0.52, "tensor": [[0.43, 0.02, -0.14], [0.16, 0.53, 0.06], [-0.18, 0.16, 0.6]]}, {"site": "C1", "mean": 0.09, "tensor": [[0.24, 0.43, 0.4], [-0.07, -0.25, -0.33], [0.05, 0.02, 0.27]]}, {"site": "C2", "mean": 0.05, "tensor": [[-0.14, -0.35, -0.42], [0.12, 0.32, 0.24], [-0.14, -0.15, -0.04]]}, {"site": "C3", "mean": 0.67, "tensor": [[1.92, 0.15, 1.05], [0.49, -0.1, 0.11], [0.74, -0.05, 0.2]]}, {"site": "N1", "mean": -0.79, "tensor": [[-1.28, -0.07, -0.46], [-0.27, -0.51, -0.11], [-0.26, 0.07, -0.6]]}, {"site": "N2", "mean": -0.22, "tensor": [[-0.14, 0.13, 0.09], [0.04, -0.16, -0.07], [0.17, -0.15, -0.36]]}, {"site": "H1", "mean": 0.14, "tensor": [[0.13, -0.03, -0.04], [-0.02, 0.19, 0.01], [0.01, -0.07, 0.12]]}, {"site": "H2", "mean": 0.14, "tensor": [[0.12, 0.07, 0.02], [0.01, 0.14, -0.03], [-0.01, 0, 0.17]]}, {"site": "S", "mean": -0.6, "tensor": [[-1.28, 0.02, -0.51], [0.17, -0.16, 0.02], [-0.38, -0.11, -0.36]]}]}, "ground_state": {"method": "r²SCAN+rVV10", "program": "dft", "energy_above_hull_meV_per_atom": 268, "magnetic_order": "none"}, "notes_on_the_results": {"notes": ["Where the gap without exact exchange is narrow or closed, as it is here, HSE06's electronic permittivity can be far off."]}, "run_times": {"this_property": ["HSE06 single point (36 atoms, 20 k-points): 51 s on 16 vCPUs (Intel Xeon).", "HSE06 DFPT permittivity and Born charges with their ground state (36 atoms, 20 k-points, further k-points of its own for the field's response): 2.7 min on 32 vCPUs (Intel Xeon).", "Together these used 99 vCPU-minutes."]}}